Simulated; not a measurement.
{"material": "amorphous SiO₂/largely crystalline HfO₂ with an oxide layer of 75% Y and 25% Ge", "family": "dipole layers between amorphous silica and largely crystalline hafnia", "design": {"dopant": "Y", "codopant": "Ge", "share": 25}, "added_cations_1e14_per_cm2": {"Ge": 1.81, "Y": 5.44}, "method": "Learned potentials made this structure. NEP89 quenched the two films, and PET-MAD relaxed them, and then, with every mass set to 25 u, melted the middle of the stack at 5000 K, held it at 3200 K for 4.5 ps, cooled it to 1400 K in 9 ps and then to 100 K, and relaxed it. r²SCAN at 500 eV (PAW, Γ point, dipole correction) then relaxed it for up to 12 steps, towards 0.12 eV/Å. Atoms tagged 0 stayed where the potentials put them, and those tagged 2 moved as one body. The undoped stacks' and crystalline oxides' values were calculated beforehand in the DFT code, with the same PAW files. A threshold shift is the vacuum step of a blank, which is the same stack with a layer of HfO₂, less this stack's.", "check_against_measurements": "This method missed its check: for six elements, differences between mean shifts were 0.32 V off, where 0.25 was allowed and predicting no change gives 0.44. That supports a large change's direction, and not its size. The other quantities are unchecked. No measured shift was compared for Ge. Measured with Y alone, in other stacks: −0.14 V for 0.1 nm of its oxide, and −0.22 V for 0.7 nm (Zheng et al., IEEE Transactions on Electron Devices, 2022).", "limits": "There is no silicon channel, gate metal or fixed charge, and the layer was put at the interface by hand. The potentials have no explicit long-range electrostatics. PET-MAD's energies favour large dipoles more than r²SCAN's do, so it probably exaggerates differences between layers. The slab's free faces can set its gap. The melt's height is fixed by an assumed volume for each oxide, which the added thickness mostly repeats.", "note": "This is one small glass. Its step scatters from glass to glass by 0.6 to 1.2 V, depending on the layer, so only the mean of many is a prediction. A state's shares are as the DFT code divides it among the atoms, and another division would give other shares.", "zero_of_the_shifts": "The blank only adds HfO₂ to HfO₂, which should shift nothing, yet its vacuum step lies 0.26 ± 0.05 V from that of the stack with no layer, for an unknown cause. So the zero of these shifts is unsure by about that much, and those from the blank were mostly more negative than the measured ones.", "threshold_shift_of_all_cells_V": {"mean": -0.322, "standard_error": 0.075, "cells": 128, "mean_from_the_stack_with_no_layer": -0.057}, "r2SCAN": {"vacuum_step_hafnia_less_silica_eV": -1.529, "slab_gap_eV": 4.269, "highest_filled_state_shares": {"O": 0.95, "Si": 0.0, "Hf": 0.01, "Ge": 0.02, "Y": 0.03}, "lowest_empty_state_shares": {"O": 0.4, "Si": 0.0, "Hf": 0.59, "Ge": 0.0, "Y": 0.0}, "threshold_shift_V": 0.067, "largest_force_left_eV_per_angstrom": 0.116, "dopants": {"Ge": {"effective_coordination_number": 3.95, "oxygen_bond_angstrom": 1.755, "share_of_its_oxygens_on_Si": 0.0, "share_of_its_oxygens_on_Hf": 0.5}, "Y": {"effective_coordination_number": 4.8, "oxygen_bond_angstrom": 2.219, "share_of_its_oxygens_on_Si": 0.39, "share_of_its_oxygens_on_Hf": 0.57}}, "Si_O_Si_bridges": 42, "oxygens_on_one_Si": 12, "O_O_bonds": 0}, "structure_from_the_learned_potentials": {"cell_angstrom": [10.5, 10.5, 29.0], "elements": "O Si O O O O O O O O O O O Si Si Si O O Si Si O O O O Si Si O Si Si O Si O Si O O O O Si O Si Si O O O Si O O O O O Si O O O O O O O Si O Si O Si O O Si Si Si Si O O O Hf O O Hf Hf O O O O O O O O O O O O Hf O O O Hf O Hf O O O O O O Hf O Hf O O Hf Hf Hf O O Hf O O O Hf Hf O O O O Hf O Hf Hf O Hf O Hf O Hf O O Hf Hf O O O Hf O O O Hf Ge Y O O Y Ge O O O O O Y O O O Y Y O O Y O", "tags": "011001110001000011001101111100011001001110000010100101100001111000110011111211222221112122211112112122211122112122221122112121221122211222111212111111111111111111111", "positions_angstrom": [[9.02, 7.674, 5.916], [8.555, 9.735, 11.912], [0.692, 7.32, 10.511], [6.569, 7.898, 8.526], [5.704, 0.952, 7.567], [4.339, 9.981, 11.434], [8.546, 8.794, 10.549], [2.765, 1.684, 9.534], [7.184, 9.766, 5.978], [5.627, 4.313, 5.35], [6.888, 3.154, 7.234], [1.314, 2.988, 11.214], [9.786, 10.264, 5.875], [10.114, 6.482, 6.254], [3.222, 9.884, 6.196], [6.782, 3.162, 5.606], [9.026, 0.79, 11.753], [2.087, 8.82, 12.562], [4.653, 4.762, 6.615], [9.652, 3.538, 5.89], [5.42, 5.921, 10.063], [2.076, 5.202, 10.117], [3.261, 10.345, 7.748], [5.79, 2.812, 9.62], [4.645, 6.879, 11.108], [1.996, 6.808, 9.77], [1.996, 9.757, 9.962], [10.378, 9.986, 17.112], [9.175, 4.836, 8.512], [6.327, 1.685, 5.116], [5.993, 0.391, 6.043], [6.524, 10.055, 9.843], [2.711, 9.794, 11.421], [0.166, 2.249, 5.749], [3.303, 5.57, 6.191], [0.445, 5.08, 12.278], [5.41, 5.811, 7.581], [2.508, 6.942, 6.608], [6.641, 1.905, 11.88], [5.617, 3.041, 11.239], [7.626, 8.999, 9.19], [2.224, 7.022, 8.2], [3.272, 8.268, 6.115], [9.987, 6.098, 7.846], [8.67, 9.215, 6.406], [1.891, 0.118, 5.574], [7.0, 9.831, 12.449], [4.352, 3.371, 7.452], [8.983, 3.422, 11.777], [10.084, 5.055, 5.443], [0.534, 0.724, 6.278], [10.041, 4.478, 9.806], [1.067, 7.062, 5.896], [2.243, 0.78, 11.986], [6.079, 4.339, 12.038], [8.748, 9.251, 8.028], [8.274, 3.358, 5.034], [9.363, 3.619, 7.473], [5.638, 2.512, 8.04], [4.036, 2.757, 11.554], [8.22, 2.12, 12.25], [4.296, 6.474, 12.623], [0.797, 4.457, 10.804], [4.597, 10.316, 5.476], [0.81, 0.624, 7.908], [6.348, 6.304, 8.781], [2.642, 2.115, 11.1], [5.888, 9.573, 11.276], [2.168, 0.381, 8.797], [7.698, 5.417, 8.776], [9.626, 9.127, 12.922], [3.342, 7.525, 10.425], [0.118, 7.436, 18.507], [0.088, 0.881, 20.026], [3.957, 2.042, 16.418], [1.974, 0.795, 23.533], [1.856, 10.086, 19.801], [0.222, 8.768, 20.282], [3.722, 7.194, 23.965], [3.722, 10.001, 23.905], [7.221, 10.002, 23.913], [7.224, 1.944, 23.964], [3.723, 4.751, 23.911], [10.353, 9.535, 15.613], [7.126, 3.704, 20.275], [5.825, 9.329, 18.075], [8.963, 4.798, 21.957], [9.195, 9.138, 18.046], [8.972, 7.519, 22.149], [8.972, 0.797, 23.535], [5.471, 10.046, 21.952], [4.727, 1.209, 14.006], [0.238, 4.506, 15.195], [5.584, 10.166, 19.733], [7.537, 0.9, 19.619], [1.973, 6.046, 23.538], [3.123, 5.27, 15.75], [7.3, 8.908, 20.297], [8.962, 10.046, 21.951], [1.232, 6.48, 17.231], [7.221, 4.753, 23.919], [5.472, 4.797, 21.956], [5.474, 0.796, 23.537], [7.156, 6.171, 19.993], [5.374, 5.207, 19.78], [3.708, 3.619, 20.251], [3.723, 1.942, 23.963], [0.224, 3.382, 22.437], [7.012, 2.48, 18.513], [2.052, 4.986, 19.905], [1.97, 4.793, 21.955], [0.242, 3.614, 20.358], [3.725, 8.631, 22.434], [1.974, 2.267, 22.146], [5.473, 7.518, 22.152], [1.97, 10.042, 21.95], [9.57, 4.25, 13.561], [8.859, 4.993, 19.808], [0.221, 10.001, 23.903], [0.224, 7.194, 23.963], [3.693, 9.365, 20.178], [3.591, 6.172, 19.845], [0.224, 8.63, 22.433], [7.111, 1.823, 16.742], [7.223, 3.387, 22.44], [8.996, 10.159, 19.922], [7.224, 7.195, 23.966], [3.724, 3.382, 22.437], [8.642, 5.937, 13.482], [3.668, 2.579, 18.303], [0.225, 1.942, 23.962], [8.972, 6.048, 23.54], [5.475, 2.269, 22.151], [8.978, 6.387, 18.195], [4.982, 5.435, 16.354], [5.474, 6.047, 23.541], [8.973, 2.27, 22.149], [0.222, 4.752, 23.908], [5.153, 1.507, 19.103], [0.321, 2.431, 18.687], [2.252, 1.262, 18.827], [1.973, 7.516, 22.148], [2.9, 9.854, 15.001], [7.222, 8.636, 22.437], [1.41, 5.676, 15.689], [3.429, 7.837, 14.274], [8.357, 2.416, 13.891], [5.304, 6.993, 15.14], [0.184, 7.264, 12.566], [3.338, 1.12, 15.015], [10.186, 1.048, 17.367], [5.348, 3.918, 18.058], [6.176, 4.448, 15.106], [1.168, 9.322, 17.959], [1.441, 6.944, 14.435], [7.159, 7.703, 18.348], [1.882, 3.762, 18.244], [5.862, 7.948, 11.358], [0.318, 6.097, 19.95], [6.393, 5.892, 13.448], [0.88, 10.418, 13.964], [5.505, 6.399, 17.986], [1.749, 1.73, 14.633], [6.329, 2.269, 14.893], [8.966, 3.422, 18.461]]}, "structure_after_r2SCAN": {"cell_angstrom": [10.5, 10.5, 29.0], "elements": "O Si O O O O O O O O O O O Si Si Si O O Si Si O O O O Si Si O Si Si O Si O Si O O O O Si O Si Si O O O Si O O O O O Si O O O O O O O Si O Si O Si O O Si Si Si Si O O O Hf O O Hf Hf O O O O O O O O O O O O Hf O O O Hf O Hf O O O O O O Hf O Hf O O Hf Hf Hf O O Hf O O O Hf Hf O O O O Hf O Hf Hf O Hf O Hf O Hf O O Hf Hf O O O Hf O O O Hf Ge Y O O Y Ge O O O O O Y O O O Y Y O O Y O", "tags": "011001110001000011001101111100011001001110000010100101100001111000110011111211222221112122211112112122211122112122221122112121221122211222111212111111111111111111111", "positions_angstrom": [[9.02, 7.674, 5.916], [8.477, 9.739, 11.907], [0.665, 7.307, 10.435], [6.569, 7.898, 8.526], [5.704, 0.952, 7.567], [4.301, 9.988, 11.442], [8.517, 8.769, 10.562], [2.744, 1.688, 9.538], [7.184, 9.766, 5.978], [5.627, 4.313, 5.35], [6.888, 3.154, 7.234], [1.291, 2.984, 11.229], [9.786, 10.264, 5.875], [10.114, 6.482, 6.254], [3.222, 9.884, 6.196], [6.782, 3.162, 5.606], [8.955, 0.778, 11.716], [2.036, 8.782, 12.536], [4.653, 4.762, 6.615], [9.652, 3.538, 5.89], [5.432, 5.914, 10.072], [2.075, 5.19, 10.127], [3.261, 10.345, 7.748], [5.789, 2.806, 9.627], [4.639, 6.862, 11.12], [2.002, 6.791, 9.759], [1.99, 9.755, 9.958], [9.829, 10.178, 17.215], [9.175, 4.836, 8.512], [6.327, 1.685, 5.116], [5.993, 0.391, 6.043], [6.518, 10.054, 9.84], [2.664, 9.8, 11.44], [0.166, 2.249, 5.749], [3.303, 5.57, 6.191], [0.417, 5.079, 12.276], [5.41, 5.811, 7.581], [2.508, 6.942, 6.608], [6.578, 1.893, 11.923], [5.577, 3.033, 11.244], [7.618, 8.997, 9.185], [2.224, 7.022, 8.2], [3.272, 8.268, 6.115], [9.987, 6.098, 7.846], [8.67, 9.215, 6.406], [1.891, 0.118, 5.574], [6.93, 9.841, 12.448], [4.352, 3.371, 7.452], [8.928, 3.406, 11.738], [10.084, 5.055, 5.443], [0.534, 0.724, 6.278], [10.039, 4.482, 9.806], [1.067, 7.062, 5.896], [2.217, 0.775, 11.997], [6.031, 4.319, 12.072], [8.748, 9.251, 8.028], [8.274, 3.358, 5.034], [9.363, 3.619, 7.473], [5.638, 2.512, 8.04], [4.004, 2.748, 11.551], [8.173, 2.112, 12.238], [4.273, 6.478, 12.644], [0.792, 4.447, 10.804], [4.597, 10.316, 5.476], [0.81, 0.624, 7.908], [6.348, 6.304, 8.781], [2.609, 2.094, 11.112], [5.838, 9.568, 11.256], [2.168, 0.381, 8.797], [7.698, 5.417, 8.776], [9.501, 9.095, 12.941], [3.335, 7.494, 10.428], [-0.442, 7.61, 18.579], [-0.551, 1.056, 20.137], [3.186, 1.972, 16.644], [1.368, 0.986, 23.645], [1.254, 10.262, 19.936], [-0.39, 8.937, 20.39], [3.117, 7.384, 24.077], [3.117, 10.192, 24.018], [6.616, 10.193, 24.026], [6.619, 2.135, 24.076], [3.118, 4.942, 24.023], [9.864, 9.672, 15.731], [6.524, 3.868, 20.36], [5.178, 9.442, 18.195], [8.358, 4.989, 22.069], [8.629, 9.333, 18.13], [8.366, 7.71, 22.262], [8.367, 0.988, 23.648], [4.866, 10.237, 22.064], [4.439, 1.396, 14.243], [0.113, 4.653, 15.192], [4.98, 10.31, 19.843], [6.946, 1.043, 19.689], [1.368, 6.236, 23.65], [2.809, 5.755, 15.751], [6.695, 9.073, 20.403], [8.356, 10.237, 22.064], [0.673, 6.69, 17.264], [6.615, 4.944, 24.031], [4.866, 4.988, 22.069], [4.869, 0.987, 23.649], [6.585, 6.341, 20.112], [4.826, 5.339, 19.877], [3.135, 3.791, 20.372], [3.117, 2.132, 24.076], [-0.382, 3.573, 22.55], [6.426, 2.616, 18.593], [1.506, 5.158, 20.015], [1.365, 4.984, 22.067], [-0.359, 3.809, 20.466], [3.119, 8.822, 22.547], [1.368, 2.458, 22.258], [4.868, 7.709, 22.264], [1.365, 10.233, 22.062], [9.53, 4.223, 13.534], [8.286, 5.165, 19.908], [-0.385, 10.192, 24.015], [-0.382, 7.384, 24.076], [3.085, 9.526, 20.314], [3.056, 6.329, 19.921], [-0.382, 8.821, 22.546], [6.605, 1.929, 16.83], [6.618, 3.578, 22.553], [8.399, 10.306, 20.033], [6.619, 7.386, 24.078], [3.118, 3.573, 22.549], [8.524, 5.854, 13.447], [3.082, 2.713, 18.421], [-0.381, 2.133, 24.075], [8.366, 6.239, 23.653], [4.87, 2.46, 22.264], [8.414, 6.565, 18.306], [4.665, 5.486, 16.389], [4.868, 6.238, 23.654], [8.368, 2.461, 22.262], [-0.384, 4.943, 24.021], [4.575, 1.653, 19.217], [-0.252, 2.608, 18.816], [1.651, 1.483, 19.096], [1.367, 7.707, 22.26], [2.739, 9.802, 15.088], [6.617, 8.827, 22.55], [1.046, 5.999, 15.715], [3.296, 7.798, 14.321], [8.316, 2.416, 13.878], [5.194, 6.998, 15.208], [0.032, 7.256, 12.425], [2.995, 1.111, 15.123], [9.667, 1.247, 17.447], [4.777, 4.018, 18.122], [5.855, 4.405, 15.178], [0.607, 9.518, 18.087], [1.093, 7.246, 14.441], [6.58, 7.875, 18.436], [1.318, 3.944, 18.353], [5.832, 7.953, 11.342], [-0.215, 6.282, 20.013], [6.286, 5.828, 13.553], [0.698, 10.147, 14.126], [5.041, 6.459, 18.042], [1.404, 1.577, 14.557], [6.243, 2.272, 14.835], [8.379, 3.596, 18.573]]}, "run_times": ["melt and quench of 2 cells with the learned potential PET-MAD, 64 runs (165 atoms): 2,286 to 6,324 s each on 4 vCPUs (AMD EPYC, Intel Xeon).", "r²SCAN relaxation, 128 runs (165 atoms): 93 to 1,275 s each on 16 vCPUs (AMD EPYC, Intel Xeon).", "HSE06 single point, 4 runs (165 atoms): 415 to 929 s each on 16 vCPUs (AMD EPYC, Intel Xeon)."]}